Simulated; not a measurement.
{"formula": "W2MoSe6", "space_group": "P-6m2", "property": "point defect", "of": {"defect": "Se vacancy", "site": ["Se", "2h", "1/3", "2/3", 0.4052]}, "method": {"name": "HSE06 supercell at one k-point, with the atoms held where r²SCAN+rVV10 left them after a search in PBEsol, and corrected for its size", "program": "VASP 6.6.1, with our DFT code for the band gap and the permittivities, and pydefect 0.10.1 for the correction", "known_error": "Seven anion vacancies' levels were 0.5 eV from measured ones on average."}, "notes": ["The remaining notes are on the crystal's structure and ground state.", "The gap in r²SCAN+rVV10 is typically 20 to 30% too narrow, by our tests."], "caution": "Some of these results are doubtful; see the notes after them.", "structure": {"cell": {"a": 3.301, "c": 20.302}, "sites": [["W", "2g", 0, 0, 0.3232], ["Mo", "1c", "1/3", "2/3", 0], ["Se", "2g", 0, 0, 0.0817], ["Se", "2h", "1/3", "2/3", 0.2412], ["Se", "2h", "1/3", "2/3", 0.4052]], "relaxed_in": "r²SCAN+rVV10", "starting_structure": "a calculated one from the Alexandria database"}, "values": {"stable_charges": null, "transition_levels": null}, "ground_state": {"method": "r²SCAN+rVV10", "program": "our DFT code", "energy_above_hull_meV_per_atom": 11, "magnetic_order": "none"}, "notes_on_the_results": {"notes": ["Charges from +2 to −2 were calculated, in a supercell of 81 atoms whose images lie 9.9 Å apart. There, at one mean-value k-point, away from Γ, VASP relaxed eleven defect structures with PBEsol, and then, with r²SCAN+rVV10, the best at each charge that the defect held. A relaxation stops, often at its first step in the second functional, once it is predicted to gain under 4 meV more in the first or 8 meV in the second, and that gain is counted. One that runs out of steps may have up to 50 meV left. The size correction (after Kumagai and Oba) uses a static permittivity of 5.6 to 14.7 by axis. Of three sites it is on the one that is lowest at a charge of +2, by 0.07 and 0.10 eV in PBEsol. Its other charges were started only there, and on another site its levels may differ.", "VASP then ran HSE06 on three of the defect's structures and on the perfect cell, with the atoms held. Those are the states that were stable in r²SCAN or might become so, and the hybrid hasn't tested any other charge. The valence-band top is the perfect cell's highest level, moved by r²SCAN's step from its k-point to the true top, and the gap of 1.5 eV is HSE06's by our DFT code. These values leave out spin–orbit coupling, which narrows the ground state's gap by 0.08 eV.", "Its levels in HSE06 aren't settled, since not every run finished soundly.", "Counting from the valence-band top, the study from r²SCAN+rVV10's energies, in the same gap, has (0/−1) at 1.31 eV.", "These further numbers aren't settled. By HSE06's own states, at 0 and −1, (0/−1) lies 0.12 eV below the conduction-band bottom.", "The remaining notes are on the crystal's structure and ground state.", "The crystal lies 11 meV per atom above another structure of this formula, one from our own calculations in space group Cmcm."]}, "run_times": {"this_property": ["Our DFT code, r²SCAN single point, 2 runs (9 atoms): 13 s (98 k-points) and 17 s (242 k-points) on 4 vCPUs (AMD EPYC).", "Our DFT code, r²SCAN single point with band energies, 2 runs (9 atoms, 98 k-points): 18 s (bands at 23 k-points) and 23 s (bands at 47 k-points) on 4 vCPUs (AMD EPYC).", "Our DFT code, HSE06 single point with band energies (9 atoms, 128 k-points, bands at 3 k-points): 95 s on 16 vCPUs (Intel Xeon).", "Our DFT code, r²SCAN single point with band energies (9 atoms, 162 k-points, bands at 4 k-points): 18 s on 4 vCPUs (Intel Xeon).", "Our DFT code, r²SCAN DFPT Γ-point phonons, permittivity and Born charges with their ground state (9 atoms, 200 k-points, further k-points of its own for the field's response): 99 s on 16 vCPUs (Intel Xeon).", "pydefect, finite-size charge corrections, 12 runs: 2 to 4 s each on 4 vCPUs, summing to 31 s.", "Its runs, timed or not, include those on the perfect crystal, and the semilocal search for the defect's structures."]}}